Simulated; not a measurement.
{"formula": "AgRhO2", "space_group": "R-3m", "property": "self-trapping of a carrier as a small polaron", "of": {"carrier": "hole"}, "method": {"name": "r²SCAN supercell at one k-point, searched from several distortions in PBEsol, with the carrier's self-interaction avoided by taking its energy from an orbital of the distorted, neutral cell and its forces from a run with a twentieth of it", "program": "VASP 6.6.1, with our DFT code for the permittivities", "known_error": "In 34 cases in oxides and halides, of which only three were free holes, it agreed with measurement on whether a carrier traps itself."}, "notes": ["A starting distortion around a single atom was calculated for Rh and O, and for no other element. Much of the valence-band top lies on Rh.", "The remaining notes are on the crystal's structure and ground state.", "r²SCAN puts Cu's and Ag's filled d levels too high, so such a compound's gap is typically 0.8 to 1.5 eV too narrow, and can close."], "values": {"trapping_energy_eV": 0.0}, "structure": {"cell": {"a": 3.075, "c": 18.684}, "sites": [["Ag", "3a", 0, 0, 0], ["Rh", "3b", 0, 0, 0.5], ["O", "6c", 0, 0, 0.1126]], "relaxed_in": "r²SCAN", "starting_structure": "a calculated one from the Materials Project"}, "ground_state": {"method": "r²SCAN", "program": "our DFT code", "energy_above_hull_meV_per_atom": 0, "magnetic_order": "none"}, "notes_on_the_results": {"notes": ["The supercell has 72 atoms, and its images lie 9.9 Å apart. In that cell, at one mean-value k-point, away from Γ, VASP relaxed five starting distortions with PBEsol, in which none bound the hole, and then the likeliest of them with r²SCAN. In r²SCAN, at that k-point, the undistorted cell's highest filled orbital is 60% on Rh, 22% on O and 18% on Ag, counting only what lies within spheres about the atoms.", "No self-trapped hole was found. From the likeliest starting structure it spread too far to count as localised in both functionals, even when the forces that it exerts on the atoms were artificially increased. So the trapping energy is given as 0. A large polaron, wider than the cell, isn't ruled out."]}, "run_times": {"this_property": ["Our DFT code, r²SCAN single point (4 atoms, 256 k-points): 4 s on 4 vCPUs (AMD EPYC).", "Our DFT code, r²SCAN DFPT Γ-point phonons, permittivity and Born charges with their ground state (4 atoms, 400 k-points, further k-points of its own for the field's response): 33 s on 4 vCPUs (Intel Xeon).", "pydefect, finite-size charge corrections, 2 runs: 3 s each on 4 vCPUs."]}}